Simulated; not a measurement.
{"formula": "C22H22N4", "space_group": "P-1", "property": "electric field gradients and quadrupole couplings", "method": {"name": "r²SCAN+rVV10", "program": "dft", "known_error": "In our tests on 74 crystals, 83 quadrupole couplings of various elements lay typically 10% from the measured ones, and within 25% four times in five, though small ones can be far off."}, "notes": ["The gradients are for atoms at rest. Vzz is the tensor's principal value of largest size. A coupling is the size of eQVzz/h, for the isotope's tabulated quadrupole moment Q (Stone, IAEA, INDC(NDS)-0833, 2021). A site's number counts its element's sites in the structure's order.", "Our tests had no ²H, and no ¹⁴N in a molecule. Where water or a CH₃, NH₃ or NH₄ group turns, a measured coupling is an average, and can be far smaller.", "The remaining notes are on the crystal's structure and ground state.", "In a crystal of molecules, the gap in r²SCAN+rVV10 was typically 35 to 45% narrower than by G₀W₀ in our tests."], "caution": "Some of these results are doubtful; see the notes after them.", "values": {"sites": {"C1": {"Vzz_1e21_V_per_m2": 2.82, "asymmetry": 0.53}, "C2": {"Vzz_1e21_V_per_m2": 3.45, "asymmetry": 0.11}, "C3": {"Vzz_1e21_V_per_m2": 2.75, "asymmetry": 0.48}, "C4": {"Vzz_1e21_V_per_m2": 1.76, "asymmetry": 0.34}, "C5": {"Vzz_1e21_V_per_m2": 3.11, "asymmetry": 0.08}, "C6": {"Vzz_1e21_V_per_m2": -0.77, "asymmetry": 0.91}, "C7": {"Vzz_1e21_V_per_m2": 3.38, "asymmetry": 0.12}, "C8": {"Vzz_1e21_V_per_m2": 2.85, "asymmetry": 0.28}, "C9": {"Vzz_1e21_V_per_m2": 3.85, "asymmetry": 0.04}, "C10": {"Vzz_1e21_V_per_m2": 2.74, "asymmetry": 0.27}, "C11": {"Vzz_1e21_V_per_m2": 2.94, "asymmetry": 0.07}, "H1": {"Vzz_1e21_V_per_m2": 2.63, "asymmetry": 0.04, "isotope": "2H", "quadrupole_coupling_size_MHz": 0.182, "highest_NQR_line_MHz": 0.138}, "H2": {"Vzz_1e21_V_per_m2": 2.63, "asymmetry": 0.05, "isotope": "2H", "quadrupole_coupling_size_MHz": 0.182, "highest_NQR_line_MHz": 0.139}, "H3": {"Vzz_1e21_V_per_m2": 2.8, "asymmetry": 0.07, "isotope": "2H", "quadrupole_coupling_size_MHz": 0.194, "highest_NQR_line_MHz": 0.149}, "H4": {"Vzz_1e21_V_per_m2": 2.84, "asymmetry": 0.05, "isotope": "2H", "quadrupole_coupling_size_MHz": 0.196, "highest_NQR_line_MHz": 0.15}, "H5": {"Vzz_1e21_V_per_m2": 2.82, "asymmetry": 0.04, "isotope": "2H", "quadrupole_coupling_size_MHz": 0.195, "highest_NQR_line_MHz": 0.148}, "H6": {"Vzz_1e21_V_per_m2": 2.76, "asymmetry": 0.02, "isotope": "2H", "quadrupole_coupling_size_MHz": 0.191, "highest_NQR_line_MHz": 0.144}, "H7": {"Vzz_1e21_V_per_m2": 2.86, "asymmetry": 0.06, "isotope": "2H", "quadrupole_coupling_size_MHz": 0.198, "highest_NQR_line_MHz": 0.152}, "H8": {"Vzz_1e21_V_per_m2": 2.86, "asymmetry": 0.03, "isotope": "2H", "quadrupole_coupling_size_MHz": 0.197, "highest_NQR_line_MHz": 0.15}, "H9": {"Vzz_1e21_V_per_m2": 2.88, "asymmetry": 0.02, "isotope": "2H", "quadrupole_coupling_size_MHz": 0.199, "highest_NQR_line_MHz": 0.15}, "H10": {"Vzz_1e21_V_per_m2": 2.83, "asymmetry": 0.06, "isotope": "2H", "quadrupole_coupling_size_MHz": 0.195, "highest_NQR_line_MHz": 0.15}, "H11": {"Vzz_1e21_V_per_m2": 2.86, "asymmetry": 0.04, "isotope": "2H", "quadrupole_coupling_size_MHz": 0.198, "highest_NQR_line_MHz": 0.151}, "N1": {"Vzz_1e21_V_per_m2": -9.95, "asymmetry": 0.31, "Vzz_axis": "at 59° to its shortest bond (to C)", "isotope": "14N", "quadrupole_coupling_size_MHz": 4.92, "highest_NQR_line_MHz": 4.07}, "N2": {"Vzz_1e21_V_per_m2": -9.14, "asymmetry": 0.14, "Vzz_axis": "at 51° to its shortest bond (to C)", "isotope": "14N", "quadrupole_coupling_size_MHz": 4.52, "highest_NQR_line_MHz": 3.54}}}, "structure": {"cell": {"a": 6.306, "b": 7.241, "c": 9.925, "alpha": 75.99, "beta": 78.61, "gamma": 73.13}, "sites": [["C", "2i", 0.0181, 0.4878, 0.2035], ["C", "2i", 0.0205, 0.799, 0.4405], ["C", "2i", 0.0864, 0.6799, 0.5776], ["C", "2i", 0.1148, 0.9496, 0.2085], ["C", "2i", 0.1972, 0.4592, 0.8315], ["C", "2i", 0.2222, 0.1408, 0.5757], ["C", "2i", 0.3076, 0.6341, 0.6037], ["C", "2i", 0.3152, 0.9734, 0.1016], ["C", "2i", 0.3638, 0.5229, 0.7322], ["C", "2i", 0.3565, 0.9008, 0.9784], ["C", "2i", 0.4614, 0.073, 0.1223], ["H", "2i", 0.0063, 0.0963, 0.2189], ["H", "2i", 0.0144, 0.8773, 0.1701], ["H", "2i", 0.153, 0.5341, 0.1286], ["H", "2i", 0.2341, 0.3679, 0.9323], ["H", "2i", 0.2668, -0.0088, 0.6361], ["H", "2i", 0.2598, 0.2358, 0.6336], ["H", "2i", 0.2446, 0.8221, 0.961], ["H", "2i", 0.3252, 0.1503, 0.474], ["H", "2i", 0.4302, 0.6858, 0.5222], ["H", "2i", 0.4298, 0.1318, 0.2172], ["H", "2i", 0.4646, 0.5156, 0.2473], ["N", "2i", 0.0746, 0.3803, 0.3267], ["N", "2i", 0.1774, 0.8413, 0.3446]], "relaxed_in": "r²SCAN+rVV10", "starting_structure": "a measured one from the Crystallography Open Database"}, "ground_state": {"method": "r²SCAN+rVV10", "program": "dft", "energy_above_hull_meV_per_atom": 187, "magnetic_order": "none"}, "notes_on_the_results": {"notes": ["By Löwdin's projections, N1's p orbital along the axis of Vzz holds 1.62 electrons, and the two across it 1.14 each on average; N2's p orbital along the axis of Vzz holds 1.59 electrons, and the two across it 1.14 each on average. These counts move charge from anions to cations, so they compare only between sites with like neighbours, and to about 0.03 electron. In our tests such counts followed large changes of a gradient, but not always those of about 10%.", "Where the asymmetry is near 1, Vzz's sign and axis say little."]}, "run_times": {"this_property": ["r²SCAN+rVV10 single point with electric field gradients (48 atoms, 100 k-points): 17 s on 16 vCPUs (AMD EPYC).", "r²SCAN+rVV10 single point (48 atoms, 100 k-points): 27 s on 16 vCPUs (AMD EPYC).", "Together these used 12 vCPU-minutes."]}}